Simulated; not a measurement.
{"property": "capture of carriers at a defect's level", "host": "α-Al₂O₃", "formula": "Al2O3", "space_group": "R-3c", "defect": "C on a site of Al next to Mg on a site of Al", "symbol": "C_Al–Mg_Al", "level": "(-1/-2)", "series": ["Capture at the levels of C_Al–Mg_Al in α-Al₂O₃", "Capture at the (-1/-2) level of C_Al in α-Al₂O₃, alone and with a neighbouring defect", "Capture at the (-1/-2) level of Mg_Al in α-Al₂O₃, alone and with a neighbouring defect"], "method": "Every value is calculated by DFT, and not measured, in our plane-wave PAW DFT code. Each is under its method's name: the screened hybrid HSE06; DD-r²SCAN, which is r²SCAN with a share of 1/ε∞ = 0.322 of unscreened exact exchange; the middle-range hybrid HISS; or plain r²SCAN, whose gap is too narrow. The cell has 190 sites, on r²SCAN's lattice, with one mean-value k-point and smooth cutoffs centred on 510 eV (HSE06 and HISS) and 540 eV (DD-r²SCAN and r²SCAN). Each charge's start came from a search of many sites, shapes and spins in r²SCAN and HSE06, on an earlier build. HSE06 relaxed those starts. To find two states that a downhill path joins, one charge's structure is then given the other charge and relaxed. Each method relaxed both states at those spins, and followed each along the line through the minima, with closed shells kept unpolarised. Lower electronic states were searched for at both minima's structures, and not at the other points. The points take a looser SCF tolerance than the default, which moved a test's energy by under 0.2 meV. Where the carrier leaves its orbital on the defect, the difference of the two curves is extended as a straight line. Levels have Kumagai and Oba's correction (Phys. Rev. B 89, 195205), and count from that method's own band edges. The ions beyond the cell are added, as a second vibration that a point charge displaces, to the relaxation energies, Huang–Rhys factors, light, barriers and cross-sections. Cross-sections follow Alkauskas, Yan and Van de Walle (Phys. Rev. B 90, 075202), on each method's anharmonic curves. All take HSE06's electron–phonon coupling with the bands within 26 meV of the edge, uncorrected for the cell's charge, and a point charge's Sommerfeld factor at HSE06's harmonic mean mass. That analysis is by our own code. There is no spin–orbit coupling, dispersion term, vibrational entropy or narrowing of the gap by vibrations.", "lab_check": {"result": "This kind missed most of the marks that were set before it was compared with measurements. Only its levels passed. The figures are HSE06's, mostly for Si, Ge and GaN, and no gate oxide or silicon nitride was checked.", "levels": "Passed in HSE06 and DD-r²SCAN, and missed in the other two. 55 of 57 were found, and missed by 0.13 eV on average (10% of the gap), and by up to 0.67. DD-r²SCAN's missed by 0.13, HISS's by 0.18 and r²SCAN's by 0.28. Differences within a host missed by 0.14 eV, which is 90% of their mean size, though those over 0.2 eV had the right sign in 93% of pairs. The only three in oxides (Ga₂O₃ and ZnO) were all about 0.4 eV too shallow (34 to 71% of their depth). HSE06's gaps of GaN and AlN are 8% too narrow, and the other hybrids' 5 to 16% too wide. Oxides' gaps may be further off.", "relaxation_energies": "Missed. 20 were too large by 0.17 eV on average (53% of the measured mean), as an offset and not a factor, and the other hybrids' were larger still. In GaN about 0.07 eV of that comes from how the measured ones are defined. Changes within a host were good to 28%, and those over 0.1 eV had the right sign in 96% of pairs. Ten phonon energies were 37% too low, largely as they leave out the ions beyond the cell.", "light": "Missed. All 16 energies were too low, by 0.45 eV on average (17%; DD-r²SCAN's missed by 12% and HISS's by 11%) and by up to 1.3 in ZnO, though changes over 0.2 eV within a host all had the right sign. Ten widths in GaN were within 11% on average, but their order was unreliable.", "cross_sections": "Missed badly. 30 of 44 got a value. The 16 that release under three times their relaxation energy were off by a median factor of 10, and by up to 10⁵. The other 14 were off by a median factor of about 6,000, and by up to 10¹⁰ or more, nearly all too low, as were all 7 at attractive centres.", "barriers": "Missed. The cross-sections' own had a value for only 11, which missed by 0.02 eV on average, or as much as their size. Of the 16 classical barriers on the curves, 8 were under 0.1 eV, and the rest were 0.12 to 2.3 eV. So a high barrier or a small cross-section here doesn't show that the real capture is slow."}, "known_error": "A random sample, of 69 levels of 25 defects, was repeated in HSE06 in a cell about twice as large, at one k-point. In gaps over 2 eV the levels moved by 0.3% of the gap on average, the relaxation energies by 1.5% of their mean and the barriers by 5% of theirs. In narrower gaps those were 1.3%, 7% and 27%, the last mostly in a few cases. Cross-sections typically moved under twofold, but at worst by over 10⁵ (in Ge). By the later, fuller set of those repeats, about one in nine distances between the minima, and one in seven Huang–Rhys factors, moved by 10% or more. Searching 26 crossings in all coordinates changed their barriers by about 20% of their mean, and lowered 5 by over 0.1 eV. In a small cell, VASP's HSE06 repeated 172 sums of the two relaxation energies to 0.3% of their mean in the wider gaps, and to 0.5% in the narrower. In one more it ended in another electronic state, and was 55% higher. A barrier that rests on an extended curve is rough. Searching 61 defects again, with three times the random moves, found a lower state at 7 of their 183 stable charges (4%).", "definitions": "Q is the mass-weighted distance along the straight line from the higher charge's minimum (x = 0) to the lower's (x = 1). A charge's relaxation energy is its energy at the other's structure above its own minimum. Its phonon energy is from the cell's curvature along Q about that minimum, and its Huang–Rhys factor counts the phonons in its relaxation. A barrier on the curves is the least classical energy at which the two states meet, with the carrier at its band's edge. Tunnelling or a crossing off the line can make a real activation energy far lower, and a repulsive centre's field adds to it. Marcus's is (released − λ)²/4λ, for the mean relaxation energy λ, where the two are within twofold. A capture is inverted if it releases more than the final charge's relaxation energy. Light's energies are vertical ones, between the level and that band's edge. They're given where they lie in the gap and both charges keep the carrier on the defect, and don't show that it glows. A width is at half height, for a Gaussian. It takes one vibration along the line for all those in the cell, and so is narrower than they would give wherever soft and stiff ones both take part. A cross-section is for direct capture by many phonons alone, into one final structure, and is the coefficient over √(3kT/m), with the density-of-states mass. It leaves out capture through excited or hydrogen-like states, other vibrations, Auger capture and light, so a real one can be far larger. The carrier is taken to be in its band, though many oxides trap holes by themselves. A host's atom between the sites, with an empty site beside it, has sometimes just swung aside by about 1 Å, with its bonds whole. A small v is a vacancy.", "notes_with_values_in_HSE06_unless_they_name_another_method": ["Some of these results are doubtful; see the notes after them."], "band_gap_eV": {"HSE06": 8.11, "DD-r²SCAN": 10.15, "HISS": 9.45, "r²SCAN": 7.15}, "level_above_valence_band_eV": {"HSE06": 5.43, "DD-r²SCAN": 6.67, "HISS": 6.2, "r²SCAN": 4.65}, "distance_between_the_minima_u½Å": {"HSE06": 2.66, "DD-r²SCAN": 2.73, "HISS": 2.76, "r²SCAN": 2.64}, "longest_move_of_an_atom_Å": {"HSE06": 0.37, "DD-r²SCAN": 0.39, "HISS": 0.4, "r²SCAN": 0.36}, "part_of_each_relaxation_energy_from_ions_beyond_the_cell_eV": 0.39, "states": [{"charge": -1, "net_spin_μB": 1, "structure_in_HSE06": "One C lies between the sites, with 3 O at 1.36 to 1.40 Å. One Mg lies on a 6-fold site of Al, with 6 O at 1.94 to 2.10 Å. A 6-fold site of Al is empty, 1.11 Å from the C and 3.20 Å from the Mg. Those two atoms are 2.84 Å apart.", "relaxation_energy_eV": {"HSE06": 2.79, "DD-r²SCAN": 3.04, "HISS": 3.04, "r²SCAN": 2.74}, "phonon_energy_meV": {"HSE06": 52, "DD-r²SCAN": 53, "HISS": 52, "r²SCAN": 52}, "Huang_Rhys_factor": {"HSE06": 50.0, "DD-r²SCAN": 53.0, "HISS": 54.0, "r²SCAN": 48.0}}, {"charge": -2, "net_spin_μB": 0, "structure_in_HSE06": "One C lies between the sites, with 3 O at 1.43 to 1.50 Å and 1 Al at 2.09 Å. One Mg lies on a 6-fold site of Al, with 6 O at 1.94 to 2.09 Å. A 6-fold site of Al is empty, 1.41 Å from the C and 3.21 Å from the Mg. Those two atoms are 2.78 Å apart.", "relaxation_energy_eV": {"HSE06": 2.66, "DD-r²SCAN": 2.83, "HISS": 2.81, "r²SCAN": 2.66}, "phonon_energy_meV": {"HSE06": 68, "DD-r²SCAN": 69, "HISS": 69, "r²SCAN": 68}, "Huang_Rhys_factor": {"HSE06": 37.0, "DD-r²SCAN": 39.0, "HISS": 39.0, "r²SCAN": 37.0}}], "electron_capture": {"reaction": "C_Al–Mg_Al(-1) + e⁻ → C_Al–Mg_Al(-2)", "centre": "repulsive", "energy_released_eV": {"HSE06": 2.68, "DD-r²SCAN": 3.48, "HISS": 3.25, "r²SCAN": 2.5}, "barrier_on_the_curves_eV": {"HSE06": 0.0, "DD-r²SCAN": 0.07, "HISS": 0.03, "r²SCAN": 0.0}, "Marcus's_barrier_eV": {"HSE06": 0.0, "DD-r²SCAN": 0.02, "HISS": 0.01, "r²SCAN": 0.0}, "emitted_light_eV": {"DD-r²SCAN": 0.65, "HISS": 0.44}, "absorbed_light_that_frees_the_carrier_eV": {"HSE06": 5.47, "DD-r²SCAN": 6.52, "HISS": 6.29, "r²SCAN": 5.24}, "direct_multiphonon_cross_section_at_300_K_cm²": {"HSE06": 4.7e-16, "DD-r²SCAN": 1.2e-16, "HISS": 2.6e-16, "r²SCAN": 4.1e-16}, "its_range_among_the_hybrids_in_decades": 0.6, "in_HSE06": {"coupling_eV_per_u½Å": 0.082, "coupling_taken_at": "C_Al–Mg_Al(-2)", "Sommerfeld_factor_at_300_K": 0.011, "coefficient_at_300_K_cm³_per_s": 8.8e-09, "cross_section_cm²": {"150 K": 1.4e-16, "450 K": 7.4e-16}, "its_activation_energy_near_300_K_eV": 0.04}}, "hole_capture": {"reaction": "C_Al–Mg_Al(-2) + h⁺ → C_Al–Mg_Al(-1)", "centre": "attractive", "energy_released_eV": {"HSE06": 5.43, "DD-r²SCAN": 6.67, "HISS": 6.2, "r²SCAN": 4.65}, "barrier_rests_on_an_extended_curve_in": "HSE06 and r²SCAN", "Marcus's_barrier_eV": {"HSE06": 0.67, "DD-r²SCAN": 1.19, "HISS": 0.92, "r²SCAN": 0.35}, "emitted_light_eV": {"HSE06": 2.65, "DD-r²SCAN": 3.63, "HISS": 3.16, "r²SCAN": 1.91}, "its_width_at_0_K_eV": {"HSE06": 0.92, "DD-r²SCAN": 0.97, "HISS": 0.97, "r²SCAN": 0.88}, "absorbed_light_that_frees_the_carrier_eV": {"HSE06": 8.1, "DD-r²SCAN": 9.5, "HISS": 9.01}, "doubts_on_the_cross_section": "An attractive centre often captures much faster through its hydrogen-like states.", "direct_multiphonon_cross_section_at_300_K_cm²": {"HSE06": 7.2e-22, "DD-r²SCAN": "under 1e-24", "HISS": 1.2e-23, "r²SCAN": 4.4e-19}, "in_HSE06": {"coupling_eV_per_u½Å": 0.0065, "coupling_taken_at": "C_Al–Mg_Al(-1)", "Sommerfeld_factor_at_300_K": 31.0, "coefficient_at_300_K_cm³_per_s": 5.7e-15, "cross_section_cm²": {"150 K": 6.8e-22, "450 K": 1.8e-21}, "its_activation_energy_near_300_K_eV": 0.03}}, "agreement_between_methods": {"the_level_lies": {"in the gap's upper half": "HSE06, DD-r²SCAN, HISS and r²SCAN"}, "the_lower_barrier_on_the_curves_is": {"the electron's": "HSE06, DD-r²SCAN, HISS and r²SCAN"}, "the_electron's_capture_is": {"inverted": "HSE06, DD-r²SCAN and HISS", "not inverted": "r²SCAN"}, "the_hole's_capture_is": {"inverted": "HSE06, DD-r²SCAN, HISS and r²SCAN"}, "range_of_λ_among_the_hybrids_as_percent_of_its_mean": 7}, "atoms_in_HSE06": {"orbital_that_takes_the_carrier": "By Löwdin's projections at x = 0.5 and one k-point, which can make like atoms differ, it has 57% on C1 (mostly p), 7% on O1 (mostly p), 7% on O2 (mostly p), 6% on O3 (mostly p) and 5% on Al1 (mostly p), and 1% on the half of the atoms that is furthest from the defect.", "bonds_and_near_distances_that_change_most_Å_from_-1_to_-2": ["Al1–C1 2.772 → 2.087", "Al1–O15 1.969 → 2.255", "O14–Al1 1.969 → 2.235", "O13–Al1 1.959 → 2.218", "O2–C1 1.388 → 1.496", "O3–C1 1.398 → 1.504"], "columns": "atom | place at x = 0, in Å from the defect's middle | move to x = 1, in Å | moments at x = 0 and 1, in μB | Bader charges likewise", "nearest_atoms": ["C1 | 0.02 0.94 0.19 | 0.01 -0.03 0.31 | 0.53 0.00 | 1.64 0.85", "Mg1 | -0.01 -1.85 0.72 | -0.01 -0.01 0.01 | 0.01 0.00 | 1.74 1.74", "O1 | 0.78 -0.16 -0.06 | 0.04 -0.01 0.06 | 0.10 0.00 | -1.43 -1.44", "O2 | -1.35 0.88 -0.01 | -0.04 -0.03 0.06 | 0.09 0.00 | -1.42 -1.42", "O3 | 0.64 2.18 -0.01 | 0.00 0.03 0.06 | 0.09 0.00 | -1.44 -1.44", "O4 | -1.76 -1.69 -0.11 | 0.00 -0.01 0.00 | 0.00 0.00 | -1.72 -1.72", "O5 | 0.75 -3.43 -0.10 | 0.00 0.00 0.00 | 0.00 0.00 | -1.72 -1.72", "O6 | 1.49 -1.81 2.15 | 0.00 -0.01 0.00 | 0.00 0.00 | -1.72 -1.72", "O7 | -0.75 -3.16 2.16 | 0.00 -0.03 0.01 | 0.00 0.00 | -1.72 -1.72", "O8 | -0.79 -0.56 2.19 | -0.07 -0.10 0.04 | 0.02 0.00 | -1.72 -1.72", "O9 | -0.78 2.25 -2.37 | -0.01 -0.01 0.00 | 0.00 0.00 | -1.70 -1.71", "O10 | -0.79 -0.43 -2.37 | 0.01 0.00 0.00 | 0.00 0.00 | -1.71 -1.71", "O11 | 1.54 0.92 -2.38 | 0.00 0.01 0.00 | 0.00 0.00 | -1.71 -1.71", "O12 | 1.68 1.02 2.15 | 0.13 0.00 0.04 | 0.02 0.00 | -1.73 -1.73", "Al1 | -0.01 0.90 2.96 | 0.01 0.00 -0.38 | 0.03 0.00 | 2.58 2.57", "O13 | 0.72 -0.35 4.28 | 0.01 -0.01 -0.02 | 0.00 0.00 | -1.72 -1.72", "O14 | 0.73 2.17 4.27 | 0.00 0.02 -0.02 | 0.00 0.00 | -1.73 -1.72", "O15 | -1.47 0.92 4.29 | -0.03 -0.01 -0.01 | 0.00 0.00 | -1.73 -1.72"]}, "curves_in_HSE06": {"columns": "x | Q in u½Å | the cell's energy in eV above its own minimum, of C_Al–Mg_Al(-1) | of C_Al–Mg_Al(-2). Brackets mark a point that the curve leaves out, as one charge's electrons are changing their state there or before it, and a dash one that wasn't obtained.", "points": ["-1.10 | -2.91 | 2.616 | –", "-0.80 | -2.13 | 1.399 | (5.242)", "-0.52 | -1.38 | 0.594 | 4.140", "-0.25 | -0.65 | 0.136 | 3.138", "0.00 | 0.00 | 0.000 | 2.268", "0.25 | 0.66 | 0.144 | 1.443", "0.50 | 1.33 | 0.580 | 0.729", "0.75 | 1.99 | 1.320 | 0.208", "1.00 | 2.66 | 2.393 | 0.000", "1.21 | 3.22 | 3.611 | 0.200", "1.36 | 3.61 | 4.647 | 0.636", "1.51 | 4.02 | (5.894) | 1.447", "1.65 | 4.39 | – | 2.658"]}, "host_crystal": {"primitive_cell_Å": ["-4.7596 0.0000 0.0000", "2.3798 -4.1219 0.0000", "-2.3798 1.3740 4.3321"], "supercell_matrix": [[-2, -3, -1], [0, 2, -1], [3, 0, -1]], "nearest_image_Å": 12.7, "means_over_directions_in_r²SCAN": {"optical_permittivity": 3.1, "static_permittivity": 10.1, "mean_longitudinal_optical_phonon_meV": 108}, "masses_of_one_band_and_valley_in_HSE06": {"electron": {"density_of_states": 0.38, "harmonic_mean": 0.38}, "hole": {"density_of_states": 2.1, "harmonic_mean": 0.9}}}, "notes_on_the_results": {"notes_with_values_in_HSE06_unless_they_name_another_method": ["In C_Al–Mg_Al(-1), C has left its site.", "In C_Al–Mg_Al(-2), C has left its site.", "In the search for starts this pair at -2 lay above its separated parts at every Fermi level, so there it isn't bound, and would last only while they can't move."]}, "run_times": ["HSE06 relaxation and search for lower electronic states in our DFT code, 3 runs (190 atoms): 22 to 29 s each on one H100.", "HSE06 in our DFT code: both charges' relaxations, the points of both curves, and the searches for lower electronic states (190 atoms): 144 s on one H100.", "HSE06 relaxation of the perfect supercell, and band edges in the primitive cell, in our DFT code (190 atoms): 22 s on one H200.", "HSE06 electron–phonon couplings with the band edges in our DFT code (190 atoms): 108 s on one H100.", "DD-r²SCAN in our DFT code: both charges' relaxations, the points of both curves, and the searches for lower electronic states (190 atoms): 204 s on one H100.", "DD-r²SCAN relaxation of the perfect supercell, and band edges in the primitive cell, in our DFT code (190 atoms): 14 s on one H200.", "HISS in our DFT code: both charges' relaxations, the points of both curves, and the searches for lower electronic states (190 atoms): 340 s on one H100.", "HISS relaxation of the perfect supercell, and band edges in the primitive cell, in our DFT code (190 atoms): 28 s on one H200.", "r²SCAN in our DFT code: both charges' relaxations, the points of both curves, and the searches for lower electronic states (190 atoms): 784 s on 32 vCPUs (AMD EPYC 9755).", "r²SCAN relaxation of the perfect supercell, and band edges in the primitive cell, in our DFT code (190 atoms): 12 s on 32 vCPUs (AMD EPYC)."]}